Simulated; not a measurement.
{"formula": "Cs2CrCl5·4H2O", "space_group": "C2/c", "property": "effective masses", "method": {"name": "r²SCAN+U without spin–orbit coupling or phonons, as the bare bands' conductivity masses, averaged over each edge's carriers at 300 K", "program": "The DFT code and BoltzTraP2 26.3.1"}, "notes": ["A carrier's mass is the harmonic mean over directions.", "The distance to the next band is the least at one k-point, among the states within 0.1 eV of the edge.", "A density-of-states mass is that of one band with both spins which would hold as many carriers.", "The moments are held in their order, which a real crystal may have lost at 300 K. Another order, even of nearly the same energy, can halve or double a heavy mass.", "Values are capped at 50 mₑ. A heavier mass is only rough, and the interpolation's noise can make it far too light.", "These masses can depend strongly on the U, and with the same U two codes differed by a quarter in one of our tests. Real carriers in such a crystal may hop as small polarons, which are left out.", "Coordinates of k are in the reciprocal axes of the conventional cell.", "The remaining notes are on the crystal's structure and ground state.", "In our tests on five chlorides and bromides, the gap in r²SCAN with a U was up to 1.5 eV too narrow.", "r²SCAN+U can choose the wrong magnetic order, or give one to a crystal that really has none."], "caution": "Some of these results are doubtful; see the notes after them.", "structure": {"cell": {"a": 19.387, "b": 6.084, "c": 14.067, "beta": 118.74}, "sites": [["Cs", "8f", 0.2019, 0.4889, 0.3276], ["Cr", "4a", 0, 0, 0], ["O", "8f", 0.0643, 0.1521, 0.9423], ["O", "8f", 0.0304, 0.2891, 0.4647], ["H", "8f", 0.0138, 0.3264, 0.389], ["H", "8f", 0.0349, 0.233, 0.874], ["H", "8f", 0.0853, 0.3417, 0.5073], ["H", "8f", 0.1055, 0.2553, 0.9919], ["Cl", "4e", 0, 0.5116, 0.25], ["Cl", "8f", 0.1084, 0.0094, 0.6712], ["Cl", "8f", 0.1909, 0.4909, 0.0697]], "relaxed_in": "r²SCAN+U (U = 1 eV on Cr)", "starting_structure": "a calculated one from the Materials Project"}, "values": {"electron_mass_mₑ": 13, "electron_masses_by_direction_mₑ": {"at 16° from the normal to the bc plane": 6.3, "along b": 17, "at 16° from c": "over 50"}, "electron_density_of_states_mass_mₑ": 6.1, "effective_density_of_conduction_states_at_300_K_per_cm3": 3.8e+20, "conduction_bottom_at": "zone-boundary point k = (1, 0, 0)", "distance_to_the_next_conduction_band_of_its_spin_eV": 0.0, "distance_to_the_conduction_bottom_of_the_other_spin_eV": 0.94, "hole_mass_mₑ": 16, "hole_masses_by_direction_mₑ": {"along b": 12, "at 7° from c": 15, "at 7° from the normal to the bc plane": 29}, "hole_density_of_states_mass_mₑ": 9.6, "effective_density_of_valence_states_at_300_K_per_cm3": 7.5e+20, "valence_top_at": "zone-boundary point k = (0.5, 0.5, 0)", "distance_to_the_next_valence_band_of_its_spin_eV": 0.0, "distance_to_the_valence_top_of_the_other_spin_eV": 0.3}, "ground_state": {"method": "r²SCAN+U", "program": "dft", "energy_above_hull_meV_per_atom": 0, "magnetic_order": "ferromagnetic", "kind_of_order_is_decided_in_this_method": false}, "notes_on_the_results": {"notes": ["Electrons, whose edge lies at the zone-boundary point k = (1, 0, 0): 6.32 mₑ at 16° from the normal to the bc plane, 16.8 along b and 130 at 16° from c, with a harmonic mean of 13.3. Their density-of-states mass, that of one band with both spins which would hold as many carriers as all their valleys do, is 6.08 mₑ. At the edge's own wavevector, the next band of its spin lies 0.09 eV higher. Among the states within 0.1 eV of the edge, that vertical distance falls to zero. The other spin's edge lies about 0.94 eV higher.", "The interpolation failed our checks on a uniform k-mesh of 108 points, so these masses are from one of 240, with any finer points near the band edges.", "A check of the slopes at some points suggests that the interpolation makes the electrons about 9% too heavy.", "The remaining notes are on the crystal's structure and ground state.", "The crystal's relaxation moved far from the starting structure.", "The magnetic order is undecided, since the lowest states are too close to rank with confidence.", "The gap depends on the order: in r²SCAN+U and on the same k-points, another state, with opposed spins and no net moment, has a gap that is 0.08 eV wider."], "on_the_method": {"known_error": "We have no test on magnets or on bands as narrow as its electrons' and holes', whose masses depend strongly on the functional and the U, and whose real carriers often hop as small polarons."}}, "run_times": {"this_property": ["r²SCAN+U single point with band energies, 13 runs (40 atoms, 60 k-points, spin-polarised): from 28 s (bands at 5 k-points) to 3.6 min (bands at 382 k-points) on 16 vCPUs (AMD EPYC), summing to 25 min.", "BoltzTraP2, band interpolation and Boltzmann transport (40 atoms, 21 bands, 185 irreducible k-points): 7 s on 4 vCPUs (AMD EPYC).", "BoltzTraP2, band interpolation and Boltzmann transport (40 atoms, 21 bands, 1,283 irreducible k-points): 54 s on 32 vCPUs (Intel Xeon).", "Together these used 7.3 vCPU-hours."]}}